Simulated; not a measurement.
{"formula": "ZrPdSn", "space_group": "F-43m", "property": "band gap", "method": {"name": "HSE06, without phonons or spin–orbit coupling, but for the values that name the coupling", "program": "dft", "known_error": "In our tests on nine compounds of Pd, Pt or Ir without moments, none an oxide, fluoride or chloride, HSE06 missed the measured gap by 0.3 eV on average, either way."}, "notes": ["The change that spin–orbit coupling makes to the gap is from HSE06 made self-consistent with it."], "caution": "The crystal's structure or ground state is in some doubt; see the notes after the results.", "structure": {"cell": {"a": 6.357}, "sites": [["Zr", "4a", 0, 0, 0], ["Pd", "4c", 0.25, 0.25, 0.25], ["Sn", "4b", 0.5, 0.5, 0.5]], "relaxed_in": "r²SCAN", "starting_structure": "a calculated one from the Materials Project"}, "values": {"band_gap_eV": 0.66, "gap_type": "indirect", "valence_top_at": "Γ", "conduction_bottom_at": "X", "least_direct_gap_eV": 1.45, "least_direct_gap_at": "X", "band_gap_with_spin_orbit_eV": 0.63, "least_direct_gap_with_spin_orbit_eV": 1.36}, "ground_state": {"method": "r²SCAN", "program": "dft", "energy_above_hull_meV_per_atom": 0, "band_gap_eV": 0.56, "band_gap_with_spin_orbit_eV": 0.53, "magnetic_order": "none"}, "notes_on_the_results": {"notes": ["The remaining notes are on the crystal's structure and ground state.", "Learned potentials relaxed some other structures of this formula and put them higher, and DFT didn't calculate them, so one may still be lower."]}, "run_times": {"this_property": ["HSE06 single point, 2 runs (3 atoms): 7 s (4×4×4 k-mesh) and 8 s (6×6×6 k-mesh) on 16 vCPUs (AMD EPYC).", "HSE06+SOC single point (3 atoms, 4×4×4 k-mesh): 17 s on 16 vCPUs (AMD EPYC).", "Together these used 8.5 vCPU-minutes."]}}